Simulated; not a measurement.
{"formula": "AlAsS3", "space_group": "C2/m", "property": "electric field gradients and quadrupole couplings", "method": {"name": "r²SCAN+rVV10", "program": "dft", "known_error": "In our tests on 74 crystals, 83 quadrupole couplings of various elements lay typically 10% from the measured ones, and within 25% four times in five, though small ones can be far off."}, "notes": ["The gradients are for atoms at rest. Vzz is the tensor's principal value of largest size. A coupling is the size of eQVzz/h, for the isotope's tabulated quadrupole moment Q (Stone, IAEA, INDC(NDS)-0833, 2021). A site's number counts its element's sites in the structure's order.", "The remaining notes are on the crystal's structure and ground state.", "The gap in r²SCAN+rVV10 is typically 20 to 30% too narrow, by our tests."], "caution": "The crystal's structure or ground state is in some doubt; see the notes after the results.", "values": {"sites": {"Al": {"Vzz_1e21_V_per_m2": 1.42, "asymmetry": 0.04, "isotope": "27Al", "quadrupole_coupling_size_MHz": 5.03, "highest_NQR_line_MHz": 1.51}, "As": {"Vzz_1e21_V_per_m2": -17.6, "asymmetry": 0.13, "Vzz_axis": "at 57° to its shortest bond (to S)", "isotope": "75As", "quadrupole_coupling_size_MHz": 132, "highest_NQR_line_MHz": 66.3}, "S1": {"Vzz_1e21_V_per_m2": -22.8, "asymmetry": 0.33, "isotope": "33S", "quadrupole_coupling_size_MHz": 38.3, "highest_NQR_line_MHz": 19.5}, "S2": {"Vzz_1e21_V_per_m2": -3.09, "asymmetry": 0.78, "isotope": "33S", "quadrupole_coupling_size_MHz": 5.18, "highest_NQR_line_MHz": 2.84}, "S3": {"Vzz_1e21_V_per_m2": 12.4, "asymmetry": 0.56, "isotope": "33S", "quadrupole_coupling_size_MHz": 20.8, "highest_NQR_line_MHz": 10.9}}}, "structure": {"cell": {"a": 16.665, "b": 3.334, "c": 9.587, "beta": 119.71}, "sites": [["Al", "4i", 0.163, 0, 0.4068], ["As", "4i", 0.4462, 0, 0.2513], ["S", "4i", 0.136, 0, 0.922], ["S", "4i", 0.2969, 0, 0.3947], ["S", "4i", 0.4272, 0, 0.7863]], "relaxed_in": "r²SCAN+rVV10", "starting_structure": "a calculated one from the Alexandria database"}, "ground_state": {"method": "r²SCAN+rVV10", "program": "dft", "energy_above_hull_meV_per_atom": 91, "magnetic_order": "none"}, "notes_on_the_results": {"notes": ["By Löwdin's projections, As's p orbital along the axis of Vzz holds 1.12 electrons, and the two across it 0.82 each on average. These counts move charge from anions to cations, so they compare only between sites with like neighbours, and to about 0.03 electron. In our tests such counts followed large changes of a gradient, but not always those of about 10%.", "The remaining notes are on the crystal's structure and ground state.", "The crystal's relaxation moved far from the starting structure.", "Another structure of this formula, one from Alexandria in space group C2/m too but with its atoms arranged differently, lies 41 meV per atom below the crystal."]}, "run_times": {"this_property": ["r²SCAN+rVV10 single point with electric field gradients (10 atoms, 192 k-points): 7 s on 16 vCPUs (AMD EPYC).", "r²SCAN+rVV10 single point (10 atoms, 192 k-points): 9 s on 16 vCPUs (AMD EPYC).", "Together these used 4.3 vCPU-minutes."]}}